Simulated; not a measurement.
{"formula": "La2Pt3AuGa4", "space_group": "P-4m2", "property": "optical response and colour of a metal", "method": {"name": "r²SCAN", "program": "dft", "known_error": "In our tests on 21 metals, its reflectance near 633 nm missed the measured one by 4 percentage points in the median, but by 19 to 28 in copper, TiN and AuAl₂, and in an earlier test by 38 in VN."}, "notes": ["The spectrum is that of independent particles, without local fields or spin–orbit coupling. The free electrons' damping isn't calculated, but taken as 0.1 eV. The transitions between bands are smeared by 0.1 eV, and their lifetimes, which would smooth peaks and dips, are left out.", "A reflectance is a flat surface's at normal incidence, and the colour is that of its mirror reflection in daylight. They and ε are means over polarisations. The film is free-standing and has that mean ε, and the sunlight is AM1.5G. The sphere is far smaller than the wavelength, and a value for a range is a mean over photon energy.", "r²SCAN misplaces the f levels of La, so the transitions from or to them are unreliable.", "The lowest plasmon is taken as the first energy at which ε₁ rises through zero with an ε₂ under 2, or under 5 if that zero is sharp. The strongest peak of energy loss can lie far higher. Over 8 eV ε₁ often grazes zero, so the plasmon can be many eV wide, and another zero could have counted. Its energy hasn't been tested against measurement."], "structure": {"cell": {"a": 4.407, "c": 10.239}, "sites": [["La", "2g", 0, 0.5, 0.2555], ["Pt", "1a", 0, 0, 0], ["Pt", "2g", 0, 0.5, 0.6273], ["Au", "1b", 0.5, 0.5, 0], ["Ga", "1c", 0.5, 0.5, 0.5], ["Ga", "1d", 0, 0, 0.5], ["Ga", "2g", 0, 0.5, 0.8692]], "relaxed_in": "r²SCAN", "starting_structure": "a calculated one from the Alexandria database"}, "values": {"unscreened_plasma_energy_of_free_electrons_eV": 4.5, "least_unscreened_plasma_energy_over_polarisations_eV": 2.9, "polarisation_of_plasmon_and_onset": "across c", "lowest_plasmon_eV": 13.13, "interband_onset_eV": null, "reflectance_percent": {"450 nm": 50, "550 nm": 52, "633 nm": 62, "650 nm": 64}, "permittivity_at_633_nm": {"ε1": -7.8, "ε2": 13}, "interband_ε2": {"0.5 eV": 97, "0.75 eV": 56, "1 eV": 38, "1.25 eV": 27, "1.5 eV": 18, "2 eV": 12, "3 eV": 6.9, "5 eV": 7.5}, "plasmonic_quality_−ε1/ε2_at_633_nm": 0.59, "colour_CIELAB": {"L*": 79, "a*": 4, "b*": 5, "C*": 6}, "sunlight_absorbed_by_an_opaque_piece_percent": 37, "daylight_through_a_10_nm_film_percent": 34, "width_of_hyperbolic_range_eV": 0.0, "absorption_of_a_small_sphere_in_water_um2_per_um3": {"400 to 700 nm": 25, "700 to 1350 nm": 5.2}, "mean_interband_ε2_from_800_to_2500_nm": 43}, "ground_state": {"method": "r²SCAN", "program": "dft", "energy_above_hull_meV_per_atom": 9, "magnetic_order": "none"}, "notes_on_the_results": {"notes": ["The free electrons' plasma energy is 4.50 eV (5.1 across c and 2.9 along c). The plasmon is given for light polarised across c, where the crystal conducts best. That polarisation's ε₁ first rises through zero at 3.20 eV, but with an ε₂ of 7.2 that is too damped to count as a plasmon. The lowest zero that is sharp, or has little loss, is the plasmon at 13.13 eV.", "Up to 8 eV, the mean ε₂ of the transitions between bands has a local peak of 9.5 at 4.6 eV. For light polarised across c, the ε₂ of the transitions between bands is already over 1 at 0.3 eV, the lowest energy that is looked at, so no onset is given. A clear window, in which it stays under 1 just above the plasmon, is looked for only where the plasmon lies under 5 eV.", "At 633 nm, depending on the polarisation, it reflects 60% across c and 66% along c, a contrast of 6 points.", "The absorption of a small sphere of it in water has no strong, clear peak between 0.5 and 5 eV, but rises to 66 μm² per μm³ by 5 eV. The sphere's plasmon needs ε₁ near −3.5 and a small ε₂.", "From 2.83 eV to 3.19 eV, ε₁ is negative for one polarisation and positive for another, and that is the widest of several such stretches. But to count as hyperbolic it has to be larger in size than ε₂ in both, and no such range is 0.05 eV wide. Within that stretch it comes nearest at 3.01 eV, where ε is −1.9 + 6.8i across c and 1.9 + 7.2i along c."]}, "run_times": {"this_property": ["r²SCAN single point with independent-particle optics (10 atoms, 294 k-points, 147-point k-mesh for the optics, 175 bands, k·p interpolation between the k-points): 1.8 min on 4 vCPUs (AMD EPYC)."]}}